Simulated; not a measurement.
{"formula": "CeTh3S8", "space_group": "I4/mmm", "property": "spin–orbit splittings at the band edges", "method": {"name": "r²SCAN with spin–orbit coupling", "program": "dft", "known_error": "In our tests on 11 semiconductors with no atom heavier than tellurium, r²SCAN's split-off energies were typically 5% under the measured ones (in Carrier and Wei, arXiv:cond-mat/0403409), while its gaps are usually too narrow, and its spin splittings have had only one test against measurement (Sakano et al., arXiv:1205.3005)."}, "notes": ["The bands, and so the gap, were made self-consistent with spin–orbit coupling, with no atom moved.", "The crystal has an inversion, which with time reversal keeps every level twofold, so no band's spins are split.", "Coordinates of k are in the reciprocal axes of the conventional cell.", "The remaining notes are on the crystal's structure and ground state.", "r²SCAN leaves the 4f electron of trivalent Ce at the Fermi level, which can make an insulator a metal. A partly filled 4f shell has several states in r²SCAN, and a calculation can end in one that is up to 0.1 eV per atom above the lowest."], "caution": "The crystal's structure or ground state is in some doubt; see the notes after the results.", "structure": {"cell": {"a": 6.653, "c": 13.304}, "sites": [["Ce", "2a", 0, 0, 0], ["Th", "2b", 0, 0, 0.5], ["Th", "4d", 0, 0.5, 0.25], ["S", "16m", 0.2485, 0.2485, 0.1243]], "relaxed_in": "r²SCAN", "starting_structure": "a calculated one from the Alexandria database"}, "values": {"r²SCAN_gap_without_the_coupling_eV": 1.04, "r²SCAN_gap_with_the_coupling_eV": 0.96, "valence_top_at": "zone-boundary point k = (0.5, 0.5, 0)", "conduction_bottom_at": "zone-boundary point k = (0.5, 0, 0.5)", "valence_spin_splitting_meV": 0, "valence_spin_splitting_coefficient_α_eV_Å": 0, "conduction_spin_splitting_meV": 0, "conduction_spin_splitting_coefficient_α_eV_Å": 0}, "ground_state": {"method": "r²SCAN", "program": "dft", "energy_above_hull_meV_per_atom": 15, "magnetic_order": "none"}, "notes_on_the_results": {"notes": ["Without the coupling, neither edge is a threefold level that lies clear of the other bands, so no split-off energy is given.", "The remaining notes are on the crystal's structure and ground state.", "At its size, the gap in r²SCAN is typically 20 to 40% too narrow, by our tests, and can be under half the real one.", "Its Ce comes out tetravalent, with no moment, which is doubtful in a compound without N, O, F or Cl: in our tests Ce was trivalent in all 30 such compounds that had a gap and a measured structure, though most of their formulas ask for that. So the real crystal, if it exists, may have moments on Ce, and then a narrower gap or none, whatever the method's usual error."]}, "run_times": {"this_property": ["r²SCAN+SOC single point with band energies (12 atoms, 32 k-points, with a search for the band edges over many further k-points): 12 s on 16 vCPUs (AMD EPYC)."]}}